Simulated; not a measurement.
{"formula": "MgIn2Te2Se2", "space_group": "C2", "property": "Pockels effect", "method": {"name": "r²SCAN perturbation theory for χ⁽²⁾, the Raman tensors and the Born charges, and r²SCAN+rVV10 finite displacements for the vibrations at Γ, in a clamped cell at 0 K and at low optical frequency", "program": "The DFT code, with our own scripts for combining those by Veithen, Gonze and Ghosez's formula", "known_error": "In our tests on ten bulk crystals with gaps over 1.5 eV in r²SCAN, a main entry was typically 16% from the measured one and 0.6 to 1.3 times it, but three or four times off against films of AlN and GaN, and other entries were rougher."}, "notes": ["r is in Voigt's notation, with x along a, y along b and z normal to both. Symmetry gives the entries that aren't listed, and all change sign in the inverted crystal.", "Each largest value is over all polarisations of the light and directions of the field. The field's sense, which isn't given, is the one that makes r positive, and its parts' signs follow that.", "A field E changes the refractive index n by −n³rE/2.", "The electrons' and the ions' parts are given for the six largest entries only.", "The values leave out spin–orbit coupling.", "The remaining notes are on the crystal's structure and ground state.", "The gap in r²SCAN+rVV10 is typically 20 to 30% too narrow, by our tests.", "With spin–orbit coupling a gap in r²SCAN+rVV10 is usually too narrow, so it needn't be nearer the real one than the gap without."], "structure": {"cell": {"a": 8.548, "b": 11.88, "c": 6.066, "beta": 133.76}, "sites": [["Mg", "2a", 0, 0, 0], ["In", "2a", 0, 0.5098, 0], ["In", "2b", 0, 0.2686, 0.5], ["Te", "4c", 0.225, 0.6492, 0.5089], ["Se", "4c", 0.2443, 0.8795, 0.9829]], "relaxed_in": "r²SCAN+rVV10", "starting_structure": "a calculated one, made by putting other elements into a structure from the Materials Project or the Crystallography Open Database and relaxing it with the learned potential PET-OMat"}, "values": {"largest_r_pm_per_V": 6.29, "largest_n3r_pm_per_V": 118, "largest_n3r_over_the_permittivity_along_the_field_pm_per_V": 11.8, "of_the_largest_r": {"light_polarised": "at θ = 86° from z and φ = 23° from x", "field": "at θ = 89° from z and φ = 57° from x", "electrons_part_pm_per_V": 5.08, "ions_part_pm_per_V": 1.21, "clamped_permittivity_along_the_field": 9.97, "vibrations_that_give_most": [{"frequency_cm-1": 83, "part_pm_per_V": 1.94, "kinetic_energy": "45% on In, 43% on Te and 12% on Se"}, {"frequency_cm-1": 71, "part_pm_per_V": 1.12, "kinetic_energy": "50% on Te, 28% on In and 12% on Se"}, {"frequency_cm-1": 111, "part_pm_per_V": -1.1, "kinetic_energy": "68% on Se and 28% on Te"}]}, "r_pm_per_V": {"r12": 6.15, "r61": 4.75, "r43": -4.61, "r32": -4.21, "r41": 0.84, "r52": 0.63, "r63": 0.47, "r22": 0.1}, "electrons_parts_pm_per_V": {"r12": 4.48, "r61": 4.73, "r43": -3.55, "r32": -3.66, "r41": 0.51, "r52": 0.46}, "ions_parts_pm_per_V": {"r12": 1.67, "r61": 0.02, "r43": -1.06, "r32": -0.55, "r41": 0.33, "r52": 0.17}, "refractive_indices_for_light_polarised": {"at θ = 5° from z and φ = 0° from x": 2.556, "along b": 2.596, "at θ = 85° from z and φ = 180° from x": 2.667}}, "ground_state": {"method": "r²SCAN+rVV10", "program": "dft", "energy_above_hull_meV_per_atom": 41, "magnetic_order": "none"}, "notes_on_the_results": {"notes": ["The electrons' response keeps r²SCAN's own gap, which is about 1.6 eV on its k-mesh, though a mesh can miss the band edges. The cell is clamped, as above its acoustic resonances, so the part that a piezoelectric strain adds is left out.", "The product n³r is largest for about the same light and field as r.", "The ratio of n³r to the clamped permittivity along the field is largest for about the same light and field as r."]}, "run_times": {"this_property": ["r²SCAN DFPT Raman tensors and χ⁽²⁾ with their ground state (7 atoms, 4×4×4 k-mesh, 490-point k-mesh for the density and further k-points of its own for the field's response): 17 min on 16 vCPUs (Intel Xeon).", "r²SCAN+rVV10 finite-difference Γ-point phonons with their ground state (7 atoms, 75 k-points): 67 s on 16 vCPUs (AMD EPYC).", "r²SCAN DFPT permittivity and Born charges with their ground state (7 atoms, 75 k-points, 360-point k-mesh for the density and further k-points of its own for the field's response): 89 s on 16 vCPUs (AMD EPYC).", "Together these used 5.3 vCPU-hours."]}}